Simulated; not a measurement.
{"formula": "Sr3Cu2O4Br2", "space_group": "I4/mmm", "property": "relaxed structure and formation energy", "method": {"name": "r²SCAN+rVV10", "program": "dft", "known_error": "On layered crystals in our tests, it missed measured formation enthalpies by 0.08 eV per atom and volumes by 1.9% on average. Its competing phases and elements may have used any of our builds. Put on one zero, their energies agreed within 0.13 meV per atom in nine of ten, but about one magnetic run in fifty ended in another state."}, "notes": ["A learned potential took the relaxation's first steps, and DFT finished it. No distortion of lower symmetry was looked for, except any that an order of spins or orbitals brings, so the crystal may be unstable against one.", "The hull is built from a list of measured and predicted phases of these elements, in the same method. Most of those were relaxed by a learned potential and then loosely by DFT, which in a few left the potential's cell as it was.", "In our tests the cohesive energies of 22 transition metals missed by 0.4 eV per atom on average, and a compound carries its elements' errors in proportion.", "A label such as Sr1 counts that element's sites, in the structure's order.", "Our list of phases has no other structure of this formula, so none was compared.", "Its gap is called direct or indirect in the zone of the magnetic cell, which is twice as large as the crystal's primitive cell and folds its bands.", "Without a U, the gap in r²SCAN+rVV10 of a compound with moments on an open d shell can be several times too narrow.", "r²SCAN+rVV10 can choose the wrong magnetic order, or give one to a crystal that really has none."], "values": {"formation_energy_eV_per_atom": -2.147, "energy_above_hull_meV_per_atom": 0, "cohesive_energy_eV_per_atom": 4.73, "band_gap_eV": 0.37, "gap_is_direct": false, "least_direct_gap_eV": 1.17, "density_g_per_cm3": 5.43, "volume_Å3_per_atom": 17.07, "magnetic_order": "antiferromagnetic", "kind_of_order_is_decided_in_this_method": true, "net_moment_μB_per_formula_unit": 0.0, "dimensions_of_bonding": 2, "is_polar": false, "nearest_neighbours_Å": {"Cu–O": 1.97, "Sr–O": 2.57, "Cu–Br": 3.09}, "neighbours": {"Sr1": "8 O at 2.61 Å [distorted SrO₈ cube]", "Sr2": "4 O at 2.57 Å, 5 Br (4 at 3.12 and 1 at 3.96 Å), 4 Cu at 3.25 Å and 5 Sr (1 at 3.37 and 4 at 3.94 Å)", "Cu": "4 O at 1.97 Å and 1 Br at 3.09 Å [CuO₄Br square pyramid]", "O": "2 Cu at 1.97 Å (178° apart) and 4 Sr (2 at 2.57 and 2 at 2.61 Å)", "Br": "1 Cu at 3.09 Å and 5 Sr (4 at 3.12 and 1 at 3.96 Å)"}, "shortest_distances_of_other_pairs_Å": {"Cu–Cu": 3.37}, "lowest_mixture_of_other_formulas": [{"formula": "Sr2CuO2Br2", "space_group": "I4/mmm", "share_of_atoms": 0.636, "formation_energy_eV_per_atom": -2.233, "structure_is_from": "the Materials Project"}, {"formula": "SrCuO2", "space_group": "Cmcm", "share_of_atoms": 0.364, "formation_energy_eV_per_atom": -1.986, "structure_is_from": "the Materials Project"}], "energy_above_that_mixture_meV_per_atom": -4}, "structure": {"cell": {"a": 3.939, "c": 24.21}, "sites": [["Sr", "2a", 0, 0, 0], ["Sr", "4e", 0, 0, 0.1391], ["Cu", "4e", 0, 0, 0.4303], ["O", "8g", 0, 0.5, 0.0708], ["Br", "4e", 0, 0, 0.3026]], "relaxed_in": "r²SCAN+rVV10", "before_relaxation": {"source": "a calculated one, made by putting other elements into a structure from the Materials Project or the Crystallography Open Database and relaxing it with the learned potential PET-OMat", "space_group": "I4/mmm", "cell": {"a": 3.977, "c": 25.707}, "sites": [["Sr", "2a", 0, 0, 0], ["Sr", "4e", 0, 0, 0.1335], ["Cu", "4e", 0, 0, 0.433], ["O", "8g", 0, 0.5, 0.068], ["Br", "4e", 0, 0, 0.3091]]}}, "notes_on_the_results": {"notes": ["Through its 8 O, Sr1 shares faces with 2 Sr, edges with 4 Sr and 8 Cu, and corners with 8 Sr. Through its 4 O and 5 Br, Sr2 shares faces with 5 Sr and 4 Cu, edges with 4 Sr, and corners with 8 Sr and 1 Cu. Through its 4 O and 1 Br, Cu shares faces with 4 Sr, edges with 4 Sr, and corners with 1 Sr and 4 Cu (Cu–O–Cu 178°).", "The strongest bonds, judged by their lengths, form layers, and the shortest contact between those is Br–Br at 3.78 Å.", "The formation energy is relative to fcc Sr (ferromagnetic in r²SCAN+rVV10, unlike the real metal; the moments lower that metal by about 8 meV per Sr atom), fcc Cu, O₂ molecules and solid Br₂."]}, "run_times": {"relaxation_and_ground_state": ["r²SCAN+rVV10 single point, 7 runs (11 atoms): from 6 s (128 k-points, light settings) to 17 s (128 k-points, spin-polarised, light settings) on 4 vCPUs (AMD EPYC), summing to 80 s.", "r²SCAN+rVV10 single point, 6 runs (22 atoms, spin-polarised, light settings): from 9 s (64 k-points) to 17 s (100 k-points) on 16 vCPUs (AMD EPYC), summing to 70 s.", "r²SCAN+rVV10 relaxation, 10 runs (spin-polarised): from 13 s (11 atoms, 484 k-points, 2 steps) to 27 s (22 atoms, 100 k-points, 5 steps) on 16 vCPUs (AMD EPYC), summing to 2.9 min.", "r²SCAN+rVV10 single point with band energies, 3 runs (22 atoms, 100 k-points, spin-polarised): from 27 s (bands at 53 k-points) to 43 s (bands at 78 k-points) on 16 vCPUs (AMD EPYC), summing to 1.7 min.", "Together these used 98 vCPU-minutes."]}}